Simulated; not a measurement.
{"formula": "Ca2Pd5Zn12", "space_group": "R-3m", "property": "orbital make-up of the electronic states", "method": {"name": "r²SCAN, with Löwdin's projections of the states", "program": "our DFT code", "known_error": "In our tests on 61 crystals, our DFT code and VASP agreed within 0.05 eV on a centre and 1 point on a share nine times in ten, but another choice of orbitals often changes a share by 10 to 60% of itself, and typically moves a centre by 0.1 eV, or by 0.3 for an early metal's d and 0.7 for a metal's p."}, "notes": ["Our DFT code projects the states on free atoms' orbitals, made orthogonal by Löwdin's method, and our own script averages over energy, so counts and shares are approximate.", "A shell's centre is the mean energy of the middle 80% of its filled states, over all its element's atoms, and its marks are the means around their 10% and 90% points. Its count includes its share of the bonds, so a formally empty shell has one too.", "In our tests against measurement (in arXiv:1505.05245 and arXiv:2007.11150), r²SCAN put the d states of Zn and Cd 1.6 to 3.2 eV too high.", "Energies are from the Fermi level, and states are counted down to −12 eV, or −17 for Zn 3d. A shell may have gaps between its marks, so its centre is a mean and needn't be a level. Weight in a distant band can pull a mark far out, and the centre too.", "Densities of states are of both spins, and are converged to about 5%, except beside narrow peaks and in dips. Those at the Fermi level are averaged over about 0.1 eV, so beside a steep edge they take in its tail.", "The empty d shell of Ca is projected on for the shares, and not for the counts.", "The d shell of Ca is wide enough to take in part of the neighbours' states, so its weight at the Fermi level can be too high."], "caution": "Some of these results are doubtful; see the notes after them.", "values": {"filled_shells": {"Pd 4d": {"electrons_per_atom": 9.6, "centre_eV": -3.21, "lower_mark_eV": -5.2, "upper_mark_eV": -1.4}, "Zn 3d": {"electrons_per_atom": 10.0, "centre_eV": -7.51, "lower_mark_eV": -8.0, "upper_mark_eV": -7.0}}, "states_at_the_fermi_level_per_eV_per_atom": 0.37, "mean_states_per_eV_per_atom_in_ranges_from_the_fermi_level": {"−1.5 to 0 eV": 0.45, "−0.3 to 0 eV": 0.41, "0 to 0.3 eV": 0.35, "0 to 1.5 eV": 0.32}, "shares_at_the_fermi_level_percent": {"Pd 4d": 16, "Ca 3d": 14, "Zn 3d": 1, "the rest": 69}, "states_at_the_fermi_level_per_eV_per_atom_of_its_element": {"Ca 3d": 0.49, "Pd 4d": 0.23, "Zn 3d": 0.008}}, "structure": {"cell": {"a": 9.072, "c": 13.028}, "sites": [["Ca", "6c", 0, 0, 0.3314], ["Pd", "6c", 0, 0, 0.1031], ["Pd", "9d", 0.5, 0, 0.5], ["Zn", "18f", 0.2869, 0, 0], ["Zn", "18h", 0.1651, 0.8349, 0.1801]], "relaxed_in": "r²SCAN", "starting_structure": "a calculated one from the Alexandria database"}, "ground_state": {"method": "r²SCAN", "program": "our DFT code", "energy_above_hull_meV_per_atom": 66, "magnetic_order": "none"}, "notes_on_the_results": {"notes": ["Within 1.5 eV of the Fermi level the density of states, per eV and atom and averaged over about 0.1 eV, is highest (0.66) at −1.20 eV. Within 1.5 eV of the Fermi level it is lowest (0.25) at +1.35 eV.", "The rest of the states lies in shells that aren't named, such as most elements' outer s, or in no orbital, as between the atoms. At the Fermi level it is so large that the named shells are a poor description. Most metals' empty p shells aren't projected on, so their neighbours' counts and shares take in part of that weight."]}, "run_times": {"this_property": ["Our DFT code, r²SCAN single point with density of states, 2 runs (19 atoms, 6×6×6 k-mesh, 10×10×10 k-mesh for the density of states): 51 to 68 s each on 16 vCPUs (Intel Xeon).", "Of these, the runs added for the analysis of the shells (methods run: r²SCAN) used 14 vCPU-minutes.", "Of these, the runs added for the analysis of the Fermi level (methods run: r²SCAN) used 18 vCPU-minutes.", "A calculation may also rest on runs that weren't added for it."]}}